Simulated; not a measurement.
{"formula": "SrTi(AsO4)2", "space_group": "C2/m", "property": "Seebeck coefficient against doping and temperature", "of": {"carriers": "holes"}, "method": {"name": "Boltzmann equation at a constant relaxation time, on r²SCAN's bands with spin–orbit coupling", "program": "The DFT code and BoltzTraP2 26.3.1", "known_error": "In our only tests with gaps over 1 eV in r²SCAN, on three oxides and TiCoSb, whose gaps reach 2.2 eV, it fell short of all 14 measured coefficients, typically by a third."}, "notes": ["BoltzTraP2 interpolated the bands from 219 k-points that symmetry leaves distinct, and misses further points near the edges by about 1 meV.", "Each mass is that of one parabolic band with as many holes and the same conductivity or Seebeck coefficient.", "While one sign of carrier conducts, the coefficient depends on how the relaxation time changes with energy, and not on its length. The second set of values has scattering in proportion to the density of states, which in doped crystals missed measurements by more, nearly always falling short, and sometimes had the wrong sign.", "Doping only moves the Fermi level in the static crystal's bands, which is crude at 10²¹ per cm³. Phonon drag and polarons are left out, and whether the crystal can be so doped or so heated isn't calculated.", "The remaining notes are on the crystal's structure and ground state.", "The gap in r²SCAN is typically 20 to 30% too narrow, by our tests."], "caution": "Some of these results are doubtful; see the notes after them.", "structure": {"cell": {"a": 8.223, "b": 5.46, "c": 7.42, "beta": 93.28}, "sites": [["Sr", "2a", 0, 0, 0], ["Ti", "2c", 0, 0, 0.5], ["As", "4i", 0.3685, 0, 0.7166], ["O", "4i", 0.2293, 0, 0.5412], ["O", "4i", 0.3012, 0, 0.9222], ["O", "8j", 0.0136, 0.2463, 0.3058]], "relaxed_in": "r²SCAN", "starting_structure": "a calculated one, made by putting other elements into a structure from the Materials Project or the Crystallography Open Database and relaxing it with the learned potential PET-OMat"}, "values": {"net_doping_per_cm3": [1e+18, 1e+19, 1e+20, 1e+21], "seebeck_coefficient_microvolt_per_K": {"300 K": [704, 506, 309, 122], "600 K": [770, 572, 374, 178], "900 K": [809, 610, 412, 216]}, "seebeck_coefficient_with_scattering_by_density_of_states_microvolt_per_K": {"300 K": [656, 459, 266, 100], "600 K": [743, 545, 348, 159], "900 K": [784, 586, 388, 193]}, "seebeck_coefficient_by_axis_microvolt_per_K": {"best conducting": {"300 K": [708, 510, 314, 129], "600 K": [777, 578, 380, 184], "900 K": [807, 608, 410, 211]}, "second": {"300 K": [699, 500, 303, 113], "600 K": [756, 557, 359, 161], "900 K": [799, 600, 402, 208]}, "third": {"300 K": [671, 473, 276, 89], "600 K": [828, 631, 436, 275], "900 K": [944, 746, 549, 358]}}, "conductivity_over_relaxation_time_1e18_per_ohm_m_s": {"300 K": [0.0095, 0.095, 0.95, 8.9], "600 K": [0.0082, 0.082, 0.82, 7.7], "900 K": [0.0072, 0.072, 0.71, 6.8]}, "conductivity_over_relaxation_time_by_axis_1e18_per_ohm_m_s": {"best conducting": {"300 K": [0.017, 0.17, 1.7, 16], "600 K": [0.016, 0.16, 1.6, 15], "900 K": [0.014, 0.14, 1.4, 13]}, "second": {"300 K": [0.011, 0.11, 1.1, 9.8], "600 K": [0.0086, 0.086, 0.85, 7.7], "900 K": [0.007, 0.07, 0.7, 6.4]}, "third": {"300 K": [0.00059, 0.0059, 0.057, 0.42], "600 K": [0.00049, 0.0049, 0.049, 0.47], "900 K": [0.0007, 0.007, 0.071, 0.76]}}, "fermi_level_below_the_valence_band_top_eV": {"300 K": [-0.15, -0.09, -0.03, 0.06], "600 K": [-0.35, -0.23, -0.11, 0.03], "900 K": [-0.57, -0.39, -0.21, -0.02]}, "conductivity_mass_in_electron_masses": {"300 K": [3.0, 3.0, 3.0, 3.2], "600 K": [3.4, 3.4, 3.4, 3.7], "900 K": [3.9, 3.9, 4.0, 4.2]}, "seebeck_mass_in_electron_masses": {"300 K": [5.1, 5.1, 5.1, 4.6], "600 K": [4.3, 4.3, 4.2, 4.0], "900 K": [3.8, 3.8, 3.8, 3.7]}, "highest_power_factor_over_relaxation_time_1e10_W_per_m_K2_s": {"300 K": 14, "600 K": 24, "900 K": 32}, "doping_at_that_power_factor_per_cm3": {"300 K": 6e+20, "600 K": 1e+21, "900 K": 1e+21}, "seebeck_coefficient_at_that_power_factor_microvolt_per_K": {"300 K": 164, "600 K": 178, "900 K": 216}, "gap_of_these_bands_eV": 2.84}, "ground_state": {"method": "r²SCAN", "program": "dft", "energy_above_hull_meV_per_atom": 14, "magnetic_order": "none"}, "notes_on_the_results": {"notes": ["The bands have a gap of 2.84 eV, against a gap of 2.84 eV without spin–orbit coupling.", "Within 0.3 eV of their top, the valence bands have maxima at the zone-boundary point k = (1, 0, 0) (one valley) and at the zone-boundary point k = (0, 0, 0.5) (one valley, 0.20 eV lower). Here k is in the reciprocal axes of the conventional cell. Valleys with a barrier of under 15 meV between them count as one.", "The values without an axis are for grains of all orientations side by side. In so low a symmetry the axes are the conductivity's principal ones, which are found anew at each doping and temperature. It can conduct under 5% as well along the third as it does at best, so the coefficient there is of little use.", "The highest power factor is sought among the dopings of 10¹⁷ to 10²¹ per cm³ that give the coefficient the carriers' own sign, and leave the Fermi level within 0.5 eV of the gap. At 600 and 900 K it is still rising at one of those limits."]}, "run_times": {"this_property": ["r²SCAN+SOC single point with band energies, 2 runs (12 atoms, 63 k-points): 24 s (bands at 72 k-points) and 42 s (bands at 179 k-points) on 16 vCPUs (Intel Xeon).", "BoltzTraP2, band interpolation and Boltzmann transport (12 atoms, 11 bands, 219 irreducible k-points): 6 s on 4 vCPUs (Intel Xeon).", "BoltzTraP2, band interpolation and search for valleys (12 atoms, 11 bands, 219 irreducible k-points): 2 s on 4 vCPUs (Intel Xeon).", "Together these used 18 vCPU-minutes."]}}